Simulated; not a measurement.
{"formula": "Pd7Te3", "space_group": "C2/m", "property": "optical response and colour of a metal", "method": {"name": "r²SCAN", "program": "dft", "known_error": "In our tests on 21 metals, its reflectance near 633 nm missed the measured one by 4 percentage points in the median, but by 19 to 28 in copper, TiN and AuAl₂, and in an earlier test by 38 in VN."}, "notes": ["The spectrum is that of independent particles, without local fields or spin–orbit coupling. The free electrons' damping isn't calculated, but taken as 0.1 eV. The transitions between bands are smeared by 0.1 eV, and their lifetimes, which would smooth peaks and dips, are left out.", "A reflectance is a flat surface's at normal incidence, and the colour is that of its mirror reflection in daylight. They and ε are means over polarisations. The film is free-standing and has that mean ε, and the sunlight is AM1.5G. The sphere is far smaller than the wavelength, and a value for a range is a mean over photon energy.", "The lowest plasmon is taken as the first energy at which ε₁ rises through zero with an ε₂ under 2, or under 5 if that zero is sharp."], "structure": {"cell": {"a": 15.413, "b": 4.371, "c": 5.635, "beta": 109.27}, "sites": [["Pd", "2a", 0, 0, 0], ["Pd", "4i", 0.1862, 0, 0.6481], ["Pd", "4i", 0.3792, 0, 0.7132], ["Pd", "4i", 0.4308, 0, 0.2435], ["Te", "2c", 0, 0, 0.5], ["Te", "4i", 0.1932, 0, 0.1603]], "relaxed_in": "r²SCAN", "starting_structure": "a calculated one from the Alexandria database"}, "values": {"unscreened_plasma_energy_of_free_electrons_eV": 3.85, "least_unscreened_plasma_energy_over_polarisations_eV": 3.07, "polarisation_of_plasmon_and_onset": "in the direction in which the crystal conducts best", "lowest_plasmon_eV": null, "interband_onset_eV": null, "reflectance_percent": {"450 nm": 50, "550 nm": 57, "633 nm": 59, "650 nm": 60}, "permittivity_at_633_nm": {"ε1": -5.4, "ε2": 19}, "interband_ε2": {"0.5 eV": 74, "0.75 eV": 56, "1 eV": 41, "1.25 eV": 33, "1.5 eV": 24, "2 eV": 18, "3 eV": 11, "5 eV": 6.4}, "plasmonic_quality_−ε1/ε2_at_633_nm": 0.29, "colour_CIELAB": {"L*": 80, "a*": 0, "b*": 6, "C*": 6}, "sunlight_absorbed_by_an_opaque_piece_percent": 38, "daylight_through_a_10_nm_film_percent": 27, "width_of_hyperbolic_range_eV": 0.0, "absorption_of_a_small_sphere_in_water_um2_per_um3": {"400 to 700 nm": 19, "700 to 1350 nm": 5.0}, "mean_interband_ε2_from_800_to_2500_nm": 43}, "ground_state": {"method": "r²SCAN", "program": "dft", "energy_above_hull_meV_per_atom": 102, "magnetic_order": "none"}, "notes_on_the_results": {"notes": ["The free electrons' plasma energy is 3.85 eV (4.4 perpendicular to the ab plane, 4.0 along b and 3.1 along a). The plasmon is given for light polarised in the direction in which the crystal conducts best. That polarisation's ε₁ first rises through zero at 4.23 eV, but with an ε₂ of 7.1 that is too damped to count as a plasmon. That polarisation has no plasmon up to 24 eV.", "For light polarised in the direction in which the crystal conducts best, the ε₂ of the transitions between bands is already over 1 at 0.3 eV, the lowest energy that is looked at, so no onset is given.", "At 633 nm, depending on the polarisation, the reflectance runs from 54 to 62%, a contrast of 8 points.", "The absorption of a small sphere of it in water has no strong, clear peak between 0.5 and 5 eV, but rises to 60 μm² per μm³ by 5 eV. The sphere's plasmon needs ε₁ near −3.5 and a small ε₂.", "From 4.96 eV to 7.52 eV, ε₁ is negative for one polarisation and positive for another, and that is the widest of several such stretches. But to count as hyperbolic it has to be larger in size than ε₂ in both, and no such range is 0.05 eV wide. Within that stretch it comes nearest at 5.64 eV, where ε is −0.70 + 6.3i nearly perpendicular to the ab plane and 0.69 + 6.2i at 7° from a."]}, "run_times": {"this_property": ["r²SCAN single point with independent-particle optics (10 atoms, 320 k-points, 80-point k-mesh for the optics, 177 bands, k·p interpolation between the k-points): 2.7 min on 4 vCPUs (AMD EPYC)."]}}